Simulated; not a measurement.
{"formula": "SrTiVO5", "space_group": "C2/c", "property": "Bader charges", "method": {"name": "r²SCAN+U (U = 1.4 eV on Ti and 1 eV on V), with Bader's analysis of the density", "program": "our DFT code", "known_error": "In our tests on over 100 crystals, our DFT code's and VASP's mean charges of an element differed by 0.01 e in the median, and by about 0.3 e at most, in perchlorates, where our DFT code's match a calculation with all the electrons."}, "notes": ["A Bader charge is not an oxidation state: in a salt it's usually smaller, and in an alloy it also counts how the atoms share the space.", "Our own script averages the atoms' charges, and gives any maximum of the density on a bond between two like atoms of a non-metal or metalloid to those atoms.", "The remaining notes are on the crystal's structure and ground state.", "r²SCAN+U can choose the wrong magnetic order, or give one to a crystal that really has none.", "A U can give moments to a compound with one d electron that really has none, as it does the metal SrVO₃, and VO₂, whose ions really pair."], "caution": "The crystal's structure or ground state is in some doubt; see the notes after the results.", "values": {"mean_charges_e": {"Sr": 1.65, "Ti": 2.41, "V": 2.11, "O": -1.23}, "mean_basin_volumes_Å3": {"Sr": 16.4, "Ti": 6.9, "V": 8.4, "O": 14.4}}, "structure": {"cell": {"a": 6.699, "b": 9.246, "c": 7.217, "beta": 111.82}, "sites": [["Sr", "4e", 0, 0.3263, 0.25], ["Ti", "4a", 0, 0, 0], ["V", "4e", 0, 0.6814, 0.25], ["O", "4e", 0, 0.0593, 0.25], ["O", "8f", 0.0923, 0.2007, 0.6007], ["O", "8f", 0.187, 0.4391, 0.919]], "relaxed_in": "r²SCAN+U (U = 1.4 eV on Ti and 1 eV on V)", "starting_structure": "a calculated one from the Alexandria database"}, "ground_state": {"method": "r²SCAN+U", "program": "our DFT code", "energy_above_hull_meV_per_atom": 53, "magnetic_order": "ferromagnetic", "kind_of_order_is_decided_in_this_method": false}, "notes_on_the_results": {"notes": ["The remaining notes are on the crystal's structure and ground state.", "The magnetic order is undecided, since the lowest states are too close to rank with confidence.", "The gap depends on the order: in r²SCAN+U and on the same k-points, another state, with opposed spins and no net moment, has a gap that is 0.39 eV wider."]}, "run_times": {"this_property": ["Our DFT code, r²SCAN+U single point with Bader charges (16 atoms, 192 k-points, spin-polarised): 38 s on 16 vCPUs (AMD EPYC)."]}}